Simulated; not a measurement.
{"formula": "KSr(CO3)F", "space_group": "P-6m2", "property": "dielectric response", "method": {"name": "r²SCAN perturbation theory, at 0 K", "program": "dft", "known_error": "In our tests against measurements, in r²SCAN, electronic permittivities of main-group and closed-shell compounds were typically 4% too high (65 crystals), and static ones under 20 were 4% off (85, mostly measured at room temperature)."}, "notes": ["The indices and the reflectance, at normal incidence, hold well below the gap and above the vibrations, and the polarisability is by Clausius and Mossotti's relation. A single permittivity is a mean over directions, and the single index and the reflectance follow from the mean electronic permittivity. The principal indices are listed lowest first, and the birefringence is their spread.", "Tensors have x along a and y in the plane of a and b, and a Born tensor is that of the atom at its site's listed position, with a row for each direction of the field.", "The listed frequencies are harmonic, at Γ and transverse, with each degenerate set given once. Stability away from Γ wasn't calculated.", "The static permittivity is for a cell that keeps its shape, so it leaves out any part from a piezoelectric strain.", "The remaining notes are on the crystal's structure and ground state.", "The gap in r²SCAN is typically 20 to 30% too narrow, by our tests."], "values": {"static_permittivity": 11.2, "electronic_permittivity": 2.25, "ionic_permittivity": 8.92, "refractive_index": 1.5, "principal_refractive_indices": [1.427, 1.535, 1.535], "birefringence": 0.108, "reflectance_below_the_gap": 0.04, "electronic_polarisability_Å3_per_formula_unit": 7.88, "static_permittivity_tensor": [[13.3, 0, 0], [0, 13.3, 0], [0, 0, 6.97]], "electronic_permittivity_tensor": [[2.36, 0, 0], [0, 2.36, 0], [0, 0, 2.03]], "born_charges_e": [{"site": "K", "mean": 1.21, "tensor": [[1.16, 0, 0], [0, 1.16, 0], [0, 0, 1.29]]}, {"site": "Sr", "mean": 2.38, "tensor": [[2.4, 0, 0], [0, 2.4, 0], [0, 0, 2.33]]}, {"site": "C", "mean": 1.97, "tensor": [[2.89, 0, 0], [0, 2.89, 0], [0, 0, 0.14]]}, {"site": "O", "mean": -1.45, "tensor": [[-2.05, 0.35, 0], [0.35, -1.64, 0], [0, 0, -0.67]]}, {"site": "F", "mean": -1.2, "tensor": [[-0.92, 0, 0], [0, -0.92, 0], [0, 0, -1.76]]}], "infrared_active_frequencies_cm-1": [66, 105, 116, 133, 202, 376, 706, 863, 1441], "permittivity_that_each_adds": [5.69, 1.36, 0.03, 0.06, 1.37, 0.22, 0.02, 0.01, 0.17], "other_optical_frequencies_cm-1": [104, 223, 1070], "highest_polar_longitudinal_frequency_cm-1": 1519}, "measured": ["The measured birefringence is 0.1049, for light of 1,064 nm, from the refractive indices, on a single crystal (Zhang and Halasyamani, CrystEngComm, 2017).", "Measured: size of the birefringence 0.1117 (at 532 nm, refractive indices measured at five wavelengths)."], "structure": {"cell": {"a": 5.247, "c": 4.71}, "sites": [["K", "1a", 0, 0, 0], ["Sr", "1d", "1/3", "2/3", 0.5], ["C", "1f", "2/3", "1/3", 0.5], ["O", "3k", 0.8086, 0.1914, 0.5], ["F", "1c", "1/3", "2/3", 0]], "relaxed_in": "r²SCAN", "starting_structure": "a measured one from the Crystallography Open Database"}, "ground_state": {"method": "r²SCAN", "program": "dft", "energy_above_hull_meV_per_atom": 8, "magnetic_order": "none"}, "notes_on_the_results": {"notes": ["Of the 8.92 that the ions add to the mean permittivity, 5.69 comes from the vibration at 66 cm⁻¹ (kinetic energy 70% F and 30% K), 1.37 from that at 202 cm⁻¹ (50% O, 38% Sr and 12% C) and 1.36 from that at 105 cm⁻¹ (57% K and 34% O). The polar vibrations' mean frequency, weighted by what each adds and taken over inverse squares, is 78 cm⁻¹.", "The lowest optical vibration's kinetic energy is 70% F and 30% K, and the highest one's 74% C and 26% O."]}, "run_times": {"this_property": ["r²SCAN DFPT Γ-point phonons, permittivity and Born charges with their ground state (7 atoms, 5×5×5 k-mesh, further k-points of its own for the field's response): 36 s on 4 vCPUs (Intel Xeon)."]}}